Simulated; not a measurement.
{"formula": "La4RhSn2", "space_group": "P2_1/m", "property": "relaxed structure and formation energy", "method": {"name": "r²SCAN", "program": "dft", "known_error": "On alloys and other crystals with few anions or none in our tests, it missed measured formation enthalpies by 0.05 eV per atom and volumes by 1.5% on average. Its competing phases and elements may have used any of our builds. Put on one zero, their energies agreed within 0.13 meV per atom in nine of ten, but about one magnetic run in fifty ended in another state."}, "notes": ["The values with spin–orbit coupling rest on a further run, with no atom moved and the spins started along c. All the others leave it out.", "The hull is built from a list of measured and predicted phases of these elements, in the same method. Most of those were relaxed by a learned potential and then loosely by DFT, which in a few left the potential's cell as it was.", "In our tests the cohesive energies of 22 transition metals missed by 0.4 eV per atom on average, and a compound carries its elements' errors in proportion.", "The states at the Fermi level are averaged over about 0.1 eV.", "A label such as La1 counts that element's sites, in the structure's order.", "The formation energy is relative to double hcp La, fcc Rh and grey Sn.", "Our list of phases has no other structure of this formula, so none was compared.", "r²SCAN puts grey tin, the reference for Sn, about 0.1 eV per atom too far below white tin, the metal (against the real difference in Mehl et al., arXiv:2010.07168). So a metal's formation energy can be about 0.1 eV too high for each Sn atom, as our fit to measured intermetallics also finds, with a wide scatter. That changes its energy above the hull only where elemental Sn is a competing phase."], "caution": "Some of these results are doubtful; see the notes after them.", "structure": {"cell": {"a": 6.88, "b": 7.145, "c": 9.55, "beta": 105.7}, "sites": [["La", "2e", 0.1878, 0.25, 0.1009], ["La", "2e", 0.7488, 0.25, 0.6131], ["La", "4f", 0.2929, 0.0022, 0.747], ["Rh", "2e", 0.4765, 0.25, 0.3715], ["Sn", "2e", 0.1192, 0.25, 0.4345], ["Sn", "2e", 0.6868, 0.25, 0.9491]], "relaxed_in": "r²SCAN", "before_relaxation": {"source": "a calculated one from the Alexandria database", "space_group": "P2_1/m", "cell": {"a": 6.827, "b": 7.057, "c": 9.603, "beta": 104.37}, "sites": [["La", "2e", 0.1874, 0.25, 0.1026], ["La", "2e", 0.7436, 0.25, 0.6125], ["La", "4f", 0.2917, 0.0036, 0.7514], ["Rh", "2e", 0.4713, 0.25, 0.3669], ["Sn", "2e", 0.1142, 0.25, 0.4384], ["Sn", "2e", 0.6886, 0.25, 0.9485]]}}, "values": {"formation_energy_eV_per_atom": -0.788, "energy_above_hull_meV_per_atom": 83, "cohesive_energy_eV_per_atom": 4.74, "band_gap_eV": 0.0, "states_at_fermi_level_per_eV_per_atom": 0.43, "unenhanced_sommerfeld_coefficient_mJ_per_K2_per_mol_of_atoms": 1.02, "density_g_per_cm3": 6.58, "volume_Å3_per_atom": 32.28, "magnetic_order": "ferromagnetic", "kind_of_order_is_decided_in_this_method": false, "net_moment_μB_per_formula_unit": 0.33, "formation_energy_with_spin_orbit_eV_per_atom": -0.789, "band_gap_with_spin_orbit_eV": 0.0, "states_at_fermi_level_with_spin_orbit_per_eV_per_atom": 0.42, "dimensions_of_bonding": 3, "is_polar": false, "nearest_neighbours_Å": {"La–Rh": 2.55, "Rh–Sn": 2.68, "La–Sn": 3.34}, "neighbours": {"La1": "1 Rh at 2.80 Å, 5 Sn at 3.34 to 4.07 Å and 4 La (2 at 3.91 and 2 at 4.05 Å)", "La2": "1 Rh at 2.55 Å, 4 Sn (1 at 3.35, 1 at 3.43 and 2 at 3.74 Å) and 6 La (2 at 3.82, 2 at 4.02 and 2 at 4.10 Å) [2 more Rh at 3.91 Å]", "La3": "1 Rh at 2.83 Å, 4 Sn at 3.37 to 3.41 Å and 7 La at 3.54 to 4.10 Å", "Rh": "4 La (1 at 2.55, 1 at 2.80 and 2 at 2.83 Å) and 1 Sn at 2.68 Å", "Sn1": "1 Rh at 2.68 Å and 6 La at 3.34 to 3.43 Å [2 more La at 3.74 Å]", "Sn2": "9 La at 3.35 to 4.07 Å"}, "lowest_mixture_of_other_formulas": [{"formula": "La4Sn3", "space_group": "I-43d", "share_of_atoms": 0.5, "formation_energy_eV_per_atom": -0.931, "structure_is_by_analogy": true}, {"formula": "La5RhSn2", "space_group": "Pbam", "share_of_atoms": 0.286, "formation_energy_eV_per_atom": -0.812, "structure_is_from": "Alexandria"}, {"formula": "LaRh", "space_group": "P6_3/mmc", "share_of_atoms": 0.214, "formation_energy_eV_per_atom": -0.812, "structure_is_from": "Alexandria"}], "energy_above_that_mixture_meV_per_atom": 83}, "notes_on_the_results": {"notes": ["DFT reaches this structure both by itself and after a learned potential has taken the relaxation's first steps. No distortion of lower symmetry was looked for, except any that an order of spins or orbitals brings, so the crystal may be unstable against one.", "The magnetic order is undecided, since the lowest states are too close to rank with confidence. DFT often gives a metal weak moments that the real one lacks, so this one's may not be real."]}, "run_times": {"relaxation_and_ground_state": ["The learned potential PET-MAD, first guess at the structure, which DFT may not use (14 atoms): 14 s on 4 vCPUs (AMD EPYC).", "r²SCAN single point, 3 runs (14 atoms): from 17 s (72 k-points, light settings) to 60 s (24 k-points, spin-polarised) on 4 vCPUs, summing to 2.2 min.", "r²SCAN single point, 12 runs: from 11 s (14 atoms, 72 k-points, spin-polarised, light settings) to 7.4 min (28 atoms, 36 k-points, spin-polarised, light settings) on 16 vCPUs, summing to 14 min.", "r²SCAN relaxation, 4 runs (14 atoms): from 36 s (90 k-points, 6 steps) to 1.8 min (90 k-points, spin-polarised, 8 steps) on 16 vCPUs (Intel Xeon), summing to 4.2 min.", "r²SCAN single point with band energies (14 atoms, 200 k-points, bands at 164 k-points, spin-polarised): 1.9 min on 16 vCPUs (Intel Xeon).", "r²SCAN single point with density of states (14 atoms, 54 k-points, 432-point k-mesh for the density of states, spin-polarised): 69 s on 16 vCPUs (Intel Xeon).", "r²SCAN+SOC single point with density of states (14 atoms, 54 k-points, 432-point k-mesh for the density of states): 2.5 min on 16 vCPUs (AMD EPYC).", "Together these used 6.6 vCPU-hours."]}}